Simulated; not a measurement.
{"formula": "AgI3O8", "space_group": "Pnc2", "property": "point defect", "of": {"defect": "Cd on Ag's site", "site": ["Ag", "2b", 0.5, 0, 0.028]}, "method": {"name": "HSE06 supercell at one k-point, with the atoms held where r²SCAN left them after a search in PBEsol, and corrected for its size", "program": "VASP 6.6.1, with our DFT code for the band gap and the permittivities, and pydefect 0.10.1 for the correction"}, "notes": ["Charges from +1 to −1 were calculated, in a supercell of 96 atoms whose images lie 11.6 Å apart. There, at one mean-value k-point, away from Γ, VASP relaxed twelve defect structures with PBEsol, and then, with r²SCAN, the best at each charge that the defect held. A relaxation stops, often at its first step in the second functional, once it is predicted to gain under 4 meV more in the first or 8 meV in the second, and that gain is counted. One that runs out of steps may have up to 50 meV left. The size correction (after Kumagai and Oba) uses a static permittivity of 8 to 22 by axis. Of two sites it is on the one that is lowest at a charge of +1, by 0.01 eV in PBEsol. Its other charges were started only there, and on another site its levels may differ.", "Only the nearest neighbours are listed, so longer bonds may be left out.", "The remaining notes are on the crystal's structure and ground state.", "r²SCAN puts Cu's and Ag's filled d levels too high, so such a compound's gap is typically 0.8 to 1.5 eV too narrow, and can close.", "With spin–orbit coupling a gap in r²SCAN is usually too narrow, so it needn't be nearer the real one than the gap without."], "caution": "Some of these results are doubtful; see the notes after them.", "structure": {"cell": {"a": 8.19, "b": 8.168, "c": 11.74}, "sites": [["Ag", "2a", 0, 0, 0], ["Ag", "2b", 0.5, 0, 0.028], ["I", "2a", 0, 0, 0.5731], ["I", "2b", 0.5, 0, 0.4507], ["I", "4c", 0.2542, 0.2192, 0.8221], ["I", "4c", 0.2717, 0.7445, 0.705], ["O", "4c", 0.0526, 0.1655, 0.67], ["O", "4c", 0.079, 0.2454, 0.4124], ["O", "4c", 0.2348, 0.5689, 0.6152], ["O", "4c", 0.2336, 0.5903, 0.0877], ["O", "4c", 0.2755, 0.0031, 0.8461], ["O", "4c", 0.3331, 0.5445, 0.8531], ["O", "4c", 0.4188, 0.2387, 0.4379], ["O", "4c", 0.4876, 0.7382, 0.1822]], "relaxed_in": "r²SCAN", "starting_structure": "a measured one from the Crystallography Open Database"}, "values": {"host_band_gap_eV": 3.73, "stable_charges": null, "transition_levels": [{"charges": "+1/-1", "above_valence_band_eV": null, "below_conduction_band_eV": null}]}, "ground_state": {"method": "r²SCAN", "program": "our DFT code", "energy_above_hull_meV_per_atom": 0, "magnetic_order": "none"}, "notes_on_the_results": {"notes": ["VASP then ran HSE06 on three of the defect's structures and on the perfect cell, with the atoms held. Those are the states that were stable in r²SCAN or might become so, and the hybrid hasn't tested any other charge. The valence-band top is the perfect cell's highest level, moved by r²SCAN's step from its k-point to the true top, and the gap of 3.7 eV is HSE06's by our DFT code. These values leave out spin–orbit coupling, which narrows the ground state's gap by 0.22 eV.", "The study in r²SCAN has these doubts. At a charge of −1, but for the move of the conduction-band bottom to HSE06's, electrons are bound hardly more deeply than in the perfect crystal, if at all, and may lie on the host. So that charge isn't counted. Whether a charge more negative than +1 is stable isn't known, since that turns on an energy that this method can't give. The hybrid ran only on its structures, so a level beside a charge of −1 isn't settled here either.", "As the Fermi level rises through the gap, the defect's charge seems to go from +1 to −1. (+1/−1) isn't settled, and came out 2.36 eV above the valence-band top and 1.36 eV below the conduction-band bottom. It takes more than one electron at once (negative U), and there the charge 0 lies 0.31 eV higher.", "Counting from the valence-band top, the study from r²SCAN's energies, in the same gap, has (+1/−1) at 2.28 eV. Not all of that study's levels are settled.", "At a charge of +1, it has 8 O at 2.34 to 2.96 Å, where Ag had 8 O at 2.47 to 2.82 Å. At a charge of −1, it has 8 O at 2.29 to 2.65 Å, where Ag had 8 O at 2.47 to 2.82 Å, and 3 O atoms have moved 0.7 to 0.8 Å off their sites.", "HSE06 often makes so wide a gap too narrow, by a few tenths of an eV or, in the widest, by over 2 eV, so levels may lie further from one edge or both than is given, and one just inside the true gap may be missed.", "The remaining notes are on the crystal's structure and ground state.", "The ground state's band edges weren't searched for again with spin–orbit coupling, so its gap with that may be too wide."], "on_the_method": {"known_error": "Twenty donors' levels were 0.13 eV from measured ones on average, but the eight deeper than 0.1 eV were 0.3 off and the worst 1.2."}}, "run_times": {"this_property": ["Our DFT code, r²SCAN single point (48 atoms, 18 k-points): 40 s on 4 vCPUs (AMD EPYC).", "Our DFT code, HSE06 single point with band energies (48 atoms, 18 k-points, bands at 2 k-points): 9.1 min on 32 vCPUs (AMD EPYC).", "Our DFT code, r²SCAN single point with band energies (48 atoms, 24 k-points, bands at 4 k-points): 23 s on 16 vCPUs (AMD EPYC).", "Our DFT code, r²SCAN DFPT Γ-point phonons, permittivity and Born charges with their ground state (48 atoms, 24 k-points, further k-points of its own for the field's response): 8.5 min on 16 vCPUs (AMD EPYC).", "pydefect, finite-size charge corrections, 13 runs: 2 to 3 s each on 4 vCPUs, summing to 30 s.", "Its runs, timed or not, include those on the perfect crystal, and the semilocal search for the defect's structures."]}}